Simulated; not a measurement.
{"formula": "CaY4Rh5", "space_group": "P4/mmm", "property": "relaxed structure and formation energy", "method": {"name": "r²SCAN", "program": "dft", "known_error": "On alloys and other crystals with few anions or none in our tests, it missed measured formation enthalpies by 0.05 eV per atom and volumes by 1.5% on average. Its competing phases and elements may have used any of our builds. Put on one zero, their energies agreed within 0.13 meV per atom in nine of ten, but about one magnetic run in fifty ended in another state."}, "notes": ["A learned potential took the relaxation's first steps, and DFT finished it. No distortion of lower symmetry was looked for, except any that an order of spins or orbitals brings, so the crystal may be unstable against one.", "The hull is built from a list of measured and predicted phases of these elements, in the same method. Most of those were relaxed by a learned potential and then loosely by DFT, which in a few left the potential's cell as it was.", "In our tests the cohesive energies of 22 transition metals missed by 0.4 eV per atom on average, and a compound carries its elements' errors in proportion.", "The states at the Fermi level are averaged over about 0.1 eV.", "A label such as Y1 counts that element's sites, in the structure's order.", "The formation energy is relative to fcc Ca, hcp Y (ferromagnetic in r²SCAN, unlike the real metal; the moments lower that metal by about 40 meV per Y atom) and fcc Rh.", "Our list of phases has no other structure of this formula, so none was compared."], "values": {"formation_energy_eV_per_atom": -0.783, "energy_above_hull_meV_per_atom": 3, "cohesive_energy_eV_per_atom": 5.36, "band_gap_eV": 0.0, "states_at_fermi_level_per_eV_per_atom": 0.38, "unenhanced_sommerfeld_coefficient_mJ_per_K2_per_mol_of_atoms": 0.89, "density_g_per_cm3": 7.59, "volume_Å3_per_atom": 19.92, "magnetic_order": "none", "dimensions_of_bonding": 3, "is_polar": false, "nearest_neighbours_Å": {"Y–Rh": 2.87, "Ca–Rh": 3.04}, "neighbours": {"Ca": "8 Rh at 3.04 Å, 2 Y at 3.40 Å and 4 Ca at 3.42 Å", "Y1": "8 Rh (4 at 2.87 and 4 at 2.99 Å), 1 Ca at 3.40 Å and 5 Y (4 at 3.42 and 1 at 3.43 Å)", "Y2": "8 Rh (4 at 2.94 and 4 at 2.96 Å) and 6 Y (4 at 3.42 and 2 at 3.43 Å)", "Rh1": "8 Y at 2.96 Å and 6 Rh (2 at 3.39 and 4 at 3.42 Å)", "Rh2": "4 Y at 2.87 Å, 4 Ca at 3.04 Å and 5 Rh (1 at 3.31 and 4 at 3.42 Å)", "Rh3": "8 Y (4 at 2.94 and 4 at 2.99 Å) and 6 Rh (1 at 3.31, 1 at 3.39 and 4 at 3.42 Å)"}, "lowest_mixture_of_other_formulas": [{"formula": "CaY5Rh6", "space_group": "Immm", "share_of_atoms": 0.948, "formation_energy_eV_per_atom": -0.801, "structure_is_from": "Alexandria"}, {"formula": "CaYRh4", "space_group": "F-43m", "share_of_atoms": 0.029, "formation_energy_eV_per_atom": -0.627, "structure_is_from": "Alexandria"}, {"formula": "Ca5Rh2", "space_group": "C2/c", "share_of_atoms": 0.023, "formation_energy_eV_per_atom": -0.333, "structure_is_from": "Alexandria"}], "energy_above_that_mixture_meV_per_atom": 3}, "structure": {"cell": {"a": 3.415, "c": 17.083}, "sites": [["Ca", "1a", 0, 0, 0], ["Y", "2g", 0, 0, 0.199], ["Y", "2g", 0, 0, 0.3997], ["Rh", "1d", 0.5, 0.5, 0.5], ["Rh", "2h", 0.5, 0.5, 0.108], ["Rh", "2h", 0.5, 0.5, 0.3017]], "relaxed_in": "r²SCAN", "before_relaxation": {"source": "a calculated one from the Alexandria database", "space_group": "P4/mmm", "cell": {"a": 3.443, "c": 17.13}, "sites": [["Ca", "1a", 0, 0, 0], ["Y", "2g", 0, 0, 0.2003], ["Y", "2g", 0, 0, 0.4001], ["Rh", "1d", 0.5, 0.5, 0.5], ["Rh", "2h", 0.5, 0.5, 0.1078], ["Rh", "2h", 0.5, 0.5, 0.3021]]}}, "notes_on_the_results": {"notes": ["The relaxed crystal is itself among the listed phases, one from Alexandria.", "No lower state came from starting with parallel or opposed spins."]}, "run_times": {"relaxation_and_ground_state": ["The learned potential PET-MAD, first guess at the structure, which DFT may not use (10 atoms): 11 s on 4 vCPUs (AMD EPYC).", "r²SCAN single point, 11 runs: from 11 s (10 atoms, 162 k-points, light settings) to 32 s (20 atoms, 81 k-points, spin-polarised, light settings) on 4 vCPUs (AMD EPYC), summing to 3.5 min.", "r²SCAN single point, 2 runs (20 atoms, 100 k-points, spin-polarised, light settings): 21 to 23 s each on 16 vCPUs (AMD EPYC).", "r²SCAN relaxation (10 atoms, 256 k-points, 4 steps): 9 s on 16 vCPUs (AMD EPYC).", "r²SCAN single point with band energies (10 atoms, 256 k-points, bands at 126 k-points): 10 s on 16 vCPUs (AMD EPYC).", "Together these used 31 vCPU-minutes."]}}